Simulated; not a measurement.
{"formula": "CrMnPt14", "space_group": "P4/mmm", "property": "plasma frequency and Fermi velocity", "method": {"name": "r²SCAN", "program": "The DFT code and BoltzTraP2 26.3.1", "known_error": "In our tests on 28 metals, its plasma frequencies missed the measured ones by 13% in the median and were mostly too high, most of all in the magnets Fe and FeSn, at 1.7 and 2.6 times the measured."}, "notes": ["BoltzTraP2 interpolated the bands from 10625 irreducible k-points. The sums over the Fermi surface are at 300 K, without spin–orbit coupling. The plasma frequency is Drude's, unscreened. All electrons are taken to have one mean free path λ, which isn't calculated. Correlations that make electrons heavier are left out.", "These are the figures of the magnetic order that is given, and can change much with that order.", "The remaining notes are on the crystal's structure and ground state.", "r²SCAN puts the magnetic metals Cr, Fe and Co too low in energy beside many of their compounds, so one that has been made can seem unstable, most of all where that element is among its competing phases.", "r²SCAN can give a metal moments that are too large, or that the real one lacks, and can choose the wrong order."], "caution": "The crystal's structure or ground state is in some doubt; see the notes after the results.", "structure": {"cell": {"a": 5.533, "c": 7.888}, "sites": [["Cr", "1a", 0, 0, 0], ["Mn", "1c", 0.5, 0.5, 0], ["Pt", "1b", 0, 0, 0.5], ["Pt", "1d", 0.5, 0.5, 0.5], ["Pt", "2e", 0, 0.5, 0.5], ["Pt", "2f", 0, 0.5, 0], ["Pt", "8r", 0.2493, 0.2493, 0.2434]], "relaxed_in": "r²SCAN", "starting_structure": "a calculated one from the Alexandria database"}, "values": {"plasma_frequency_eV": 5.38, "rms_fermi_velocity_1e5_m_per_s": 3.64, "resistivity_times_mean_free_path_1e-16_ohm_m2": 6.9, "lowest_plasma_frequency_eV": 4.99, "highest_plasma_frequency_eV": 5.56, "resistivity_times_mean_free_path_along_best_axis_1e-16_ohm_m2": 6.65, "resistivity_times_mean_free_path_along_worst_axis_1e-16_ohm_m2": 7.47, "spin_polarisation_of_current_percent": -3}, "ground_state": {"method": "r²SCAN", "program": "dft", "energy_above_hull_meV_per_atom": 12, "magnetic_order": "ferrimagnetic", "kind_of_order_is_decided_in_this_method": false}, "notes_on_the_results": {"notes": ["The plasma frequency is 5.56 eV in the ab plane and 4.99 along c, with a root mean square of 5.38.", "The resistivity times λ is 6.65 × 10⁻¹⁶ Ω m² in the ab plane and 7.47 along c, with a harmonic mean of 6.90.", "The mean plasma frequency is 3.75 eV for the majority spin and 3.86 eV for the minority spin, which add in squares. In these sums the two spins have 0.58 and 0.68 states per eV and atom, with root-mean-square velocities of 3.74 and 3.55 × 10⁵ m/s. With one relaxation time, the current's spin polarisation is 3%, in favour of the minority spin.", "The remaining notes are on the crystal's structure and ground state.", "The magnetic order is undecided, since the lowest states are too close to rank with confidence."]}, "run_times": {"this_property": ["r²SCAN single point with band energies, 72 runs (16 atoms, 864 k-points, spin-polarised): from 52 s (bands at 289 k-points) to 4.1 min (bands at 160 k-points) on 16 vCPUs, summing to 2.6 h.", "BoltzTraP2, band interpolation and Boltzmann transport, 5 runs (16 atoms, 38 bands): from 6 s (40 irreducible k-points) to 35 s (1,443 irreducible k-points) on 4 vCPUs (AMD EPYC), summing to 80 s.", "BoltzTraP2, band interpolation and Boltzmann transport, 2 runs (16 atoms, 38 bands): 1.7 min (3,888 irreducible k-points) and 10 min (10,625 irreducible k-points) on 32 vCPUs (AMD EPYC).", "Together these used 49 vCPU-hours."]}}